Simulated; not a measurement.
{"formula": "BaPb4S5", "space_group": "Immm", "property": "effective masses", "method": {"name": "r²SCAN+rVV10 without spin–orbit coupling or phonons, as the bare bands' conductivity masses, averaged over each edge's carriers at 300 K", "program": "The DFT code and BoltzTraP2 26.3.1", "known_error": "Without spin–orbit coupling, masses in compounds of Tl, Pb, Bi, Po or At can be far off, and in our tests on two lead chalcogenides were about four times the measured ones or more."}, "notes": ["A carrier's mass is the harmonic mean over directions.", "The distance to the next band is the least at one k-point, among the states within 0.1 eV of the edge.", "Spin–orbit coupling on its heavy atoms can change the masses markedly.", "Coordinates of k are in the reciprocal axes of the conventional cell.", "The remaining notes are on the crystal's structure and ground state.", "Without spin–orbit coupling, the gap in r²SCAN+rVV10 of a compound of Pb, Bi or Po can be far wider than the real one, as it is in PbTe and Bi₂Te₃.", "With spin–orbit coupling a gap in r²SCAN+rVV10 is usually too narrow, so it needn't be nearer the real one than the gap without."], "structure": {"cell": {"a": 4.258, "b": 6.04, "c": 21.368}, "sites": [["Ba", "2a", 0, 0, 0], ["Pb", "4i", 0, 0, 0.2023], ["Pb", "4i", 0, 0, 0.3978], ["S", "2d", 0.5, 0, 0.5], ["S", "4j", 0.5, 0, 0.107], ["S", "4j", 0.5, 0, 0.3023]], "relaxed_in": "r²SCAN+rVV10", "starting_structure": "a calculated one from the Alexandria database"}, "values": {"electron_mass_mₑ": 0.48, "electron_masses_by_direction_mₑ": {"along a": 0.27, "along b": 0.45, "along c": 2.9}, "electron_density_of_states_mass_mₑ": 0.86, "effective_density_of_conduction_states_at_300_K_per_cm3": 2e+19, "conduction_bottom_at": "near k = (0, 0.53, 0)", "distance_to_the_next_conduction_band_eV": 0.13, "hole_mass_mₑ": 0.32, "hole_masses_by_direction_mₑ": {"along b": 0.21, "along a": 0.39, "along c": 0.48}, "hole_density_of_states_mass_mₑ": 0.67, "effective_density_of_valence_states_at_300_K_per_cm3": 1.4e+19, "valence_top_at": "zone-boundary point k = (0.5, 0.5, 0.5)", "distance_to_the_next_valence_band_eV": 0.38}, "ground_state": {"method": "r²SCAN+rVV10", "program": "dft", "energy_above_hull_meV_per_atom": 10, "magnetic_order": "none"}, "run_times": {"this_property": ["r²SCAN+rVV10 single point with band energies (10 atoms, 36 k-points, bands at 48 k-points): 12 s on 4 vCPUs (Intel Xeon).", "r²SCAN+rVV10 single point with band energies, 5 runs (10 atoms, 36 k-points): from 11 s (bands at 139 k-points) to 19 s (bands at 320 k-points) on 16 vCPUs (Intel Xeon), summing to 66 s.", "BoltzTraP2, band interpolation and Boltzmann transport (10 atoms, 4 bands, 667 irreducible k-points): 36 s on 4 vCPUs (Intel Xeon).", "Together these used 21 vCPU-minutes."]}}